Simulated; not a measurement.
{"subject": "Segregation of F to the coincidence interface of Ru(0001) with O-terminated α-quartz SiO2(0001)", "series": ["Guests at the coincidence interface of Ru(0001) with O-terminated α-quartz SiO2(0001), in which the guest changes", "F at the interfaces of Ru (hcp), in which the other material or the faces that meet changes"], "method": "Plane-wave PAW r²SCAN, at a cutoff of 570 eV, with no spin–orbit coupling, zero-point energy or entropy. The periodic cell has 159 sites and one guest for every 0.82 nm² of the interface, 9.8 Å from its images. Its size is fixed, and its second interface, whose atoms are held, is 14.3 Å away across the Ru. The learned potential PET-MAD proposed forms at the interface from 100 starts. r²SCAN relaxed 8 of those forms, mostly the likeliest to be lowest. The perfect crystal, in a cell of 96 sites, was searched likewise. The starts had the guest both on sites and in holes, and an atom that it replaces goes to the perfect crystal. A guest beside a vacancy wasn't tried, and a large one may lie lower there. Nor was it tried on the sites of the SiO2 or inside that, where it may lie lower. Relaxations ran to 0.015 eV/Å, looser than the program's default, on 6 k-points with a Gaussian smearing of 0.25 eV. Each energy is a single point on 31 k-points, at a smearing of 0.15 eV, with a search for lower electronic states, extrapolated to no smearing. In those the program solves a few k-points and interpolates to the rest, which isn't its default, and the search's trials take a coarser mesh. The other cells' meshes are about as dense. The other methods are such single points on r²SCAN's lowest structures, scaled to their own volume of Ru: PBEsol (510 eV, lengths × 0.9954) and RPBE (510 eV, lengths × 1.0116). Neighbours are an element's atoms up to 1.25 times as far as its nearest. A segregation energy is a form's energy less that of the guest's lowest form in the perfect crystal, so a negative one means that the interface binds it. Whether the guest would dissolve or precipitate isn't tested.", "known_errors": "In our tests on 6 cases at interfaces, twice the area moved the lowest segregation energy by 0.04 eV on average (8% of the mean size, and at most 0.11 eV), and the change in the work of separation by 0.07 eV on average (8% of the mean size, and at most 0.18 eV). Harder searches on other potentials found a form over 0.05 eV lower, in the bulk or at the interface, in none of 20 random cases, and on the faces in 4 of 20. None of those tests had a compound wire or SiO2. ", "lab_check": "Too few measurements could be compared to pass or fail our segregation energies at interfaces. Against the only one, a loosely measured enthalpy at Al's interface with Al₂O₃, r²SCAN bound the guest too weakly, by 57% of the measured size.", "clean_interface": {"method": "r²SCAN", "surface_cells_of_wire_and_partner": [13, 4], "angle_between_their_shortest_lattice_vectors_deg": 13.9, "wire_strain_percent": 0, "partner_principal_strains_percent": [-0.9, -0.9], "wire_thickness_A": 14.3, "partner_thickness_A": 11.2, "wire_atoms_in_a_full_layer": 13, "wire_atoms_added_at_the_interface": 0, "wires_outer_layers": [{"atoms": 13, "spacing_from_the_partners_first_layer_A": 1.63}], "pairs_across_the_interface": {"Ru-O": {"shortest_A": 1.97, "within_2.54_A": {"pairs_per_nm2": 19.4, "mean_A": 2.16}}, "Ru-Si": {"shortest_A": 2.73, "within_3.08_A": {"pairs_per_nm2": 4.9, "mean_A": 2.97}}}, "work_of_parting_one_layer_within_the_wire_J_m2": 5.56, "bonds_that_the_partners_bare_face_formed_A": {"O-O": [1.61, 1.61, 1.61, 1.61]}, "found_by": "learned potentials' searches over translations and the number of the wire's atoms, with the lowest forms relaxed in r²SCAN. The orientation and termination were chosen, and the interface was kept sharp."}, "doubts": ["Some of these results are doubtful; see the notes after them."], "in_the_perfect_crystal": [{"form": "in place of Ru", "r²SCAN": {"site_without_the_guest": {"neighbours": "12 Ru at a mean 2.67 Å", "Voronoi_volume_A3": 13.5}, "guest_off_that_site_A": 0.73, "guest_to_neighbours_A": {"Ru": [2.14, 2.15, 2.15]}, "guest_Voronoi_volume_A3": 13.5, "largest_move_of_the_host_A": 0.06, "guest_Bader_charge_e": -0.68}}, {"form": "interstitial", "r²SCAN": {"nearest_site_of_the_clean_cell_A": 1.68, "guest_to_neighbours_A": {"Ru": [1.99, 1.99, 1.99, 2.32, 2.32, 2.32]}, "guest_Voronoi_volume_A3": 9.9, "largest_move_of_the_host_A": 0.3, "guest_Bader_charge_e": -0.73, "above_the_lowest_eV": 1.62}}], "at_the_interface": [{"form": "interstitial, 2.1 Å from the plane, towards the SiO2", "such_places_per_nm2": 1.21, "note": "The guest or the wire has displaced an atom of the other material, so the interface is no longer sharp.", "r²SCAN": {"nearest_site_of_the_clean_cell_A": 1.31, "guest_to_neighbours_A": {"Si": [1.58]}, "guest_Voronoi_volume_A3": 14.2, "largest_move_of_the_host_A": 1.23, "guest_Bader_charge_e": -0.88, "segregation_energy_eV": -4.88}}, {"form": "interstitial, 0.6 Å from the plane, towards the SiO2", "such_places_per_nm2": 1.21, "r²SCAN": {"nearest_site_of_the_clean_cell_A": 1.99, "guest_to_neighbours_A": {"Ru": [2.08, 2.11, 2.3], "O": [2.41, 2.75, 2.85, 3.0]}, "guest_Voronoi_volume_A3": 14.4, "largest_move_of_the_host_A": 1.03, "guest_Bader_charge_e": -0.65, "segregation_energy_eV": -4.03}}, {"form": "interstitial, 0.8 Å from the plane, towards the SiO2", "such_places_per_nm2": 1.21, "r²SCAN": {"nearest_site_of_the_clean_cell_A": 1.43, "guest_to_neighbours_A": {"Ru": [2.08, 2.11], "O": [2.55, 2.57, 2.61, 2.87, 2.95, 3.08], "Si": [2.76, 3.32, 3.42]}, "guest_Voronoi_volume_A3": 14.5, "largest_move_of_the_host_A": 1.18, "guest_Bader_charge_e": -0.65, "segregation_energy_eV": -3.96}}, {"form": "interstitial, 0.6 Å from the plane, towards the SiO2", "such_places_per_nm2": 1.21, "r²SCAN": {"nearest_site_of_the_clean_cell_A": 2.05, "guest_to_neighbours_A": {"Ru": [2.15, 2.2, 2.22], "O": [2.56, 2.68, 2.69, 2.73, 2.9, 3.1, 3.11], "Si": [2.74, 2.91, 3.17]}, "guest_Voronoi_volume_A3": 13.2, "largest_move_of_the_host_A": 0.39, "guest_Bader_charge_e": -0.69, "segregation_energy_eV": -3.95}}, {"form": "interstitial, 0.4 Å from the plane, towards the SiO2", "such_places_per_nm2": 1.21, "r²SCAN": {"nearest_site_of_the_clean_cell_A": 1.85, "guest_to_neighbours_A": {"Ru": [2.07, 2.13, 2.2], "O": [2.43, 2.67, 2.68, 2.75, 2.85], "Si": [2.78, 3.03, 3.41]}, "guest_Voronoi_volume_A3": 12.4, "largest_move_of_the_host_A": 0.75, "guest_Bader_charge_e": -0.66, "segregation_energy_eV": -3.88}}, {"form": "interstitial, 0.7 Å from the plane, towards the SiO2", "such_places_per_nm2": 1.21, "r²SCAN": {"nearest_site_of_the_clean_cell_A": 1.99, "guest_to_neighbours_A": {"Ru": [2.04, 2.2, 2.46], "O": [2.55, 2.6, 2.61, 2.63, 2.74, 2.77, 3.06], "Si": [2.6, 2.99, 3.12]}, "guest_Voronoi_volume_A3": 12.5, "largest_move_of_the_host_A": 0.18, "guest_Bader_charge_e": -0.67, "segregation_energy_eV": -3.76}}, {"form": "off its site, 0.3 Å from the plane, towards the SiO2, with one Ru site left empty 1.8 Å away", "such_places_per_nm2": 1.21, "r²SCAN": {"site_without_the_guest": {"neighbours": "1 O at a mean 2.14 Å and 9 Ru at a mean 2.65 Å", "Voronoi_volume_A3": 13.7}, "guest_off_that_site_A": 1.78, "guest_to_neighbours_A": {"Ru": [2.05, 2.08], "O": [2.56, 2.62, 2.8, 2.84, 2.97, 3.16], "Si": [2.62, 3.11]}, "guest_Voronoi_volume_A3": 14.9, "largest_move_of_the_host_A": 0.7, "guest_Bader_charge_e": -0.68, "segregation_energy_eV": -3.65}}], "lowest_form": {"segregation_energy_eV": {"r²SCAN": -4.03, "PBEsol": -4.22, "RPBE": -3.79}, "agreement": "The methods agree on the sign. In r²SCAN, PBEsol and RPBE the interface binds the guest. They span 0.43 eV, or 10% of the largest."}, "cohesion": {"method": "The cell is parted between its two materials by 13 Å of vacuum, with a dipole correction, and relaxed. The change in the work of separation is the guest's energy on the faces less that in its lowest form at the interface (Rice and Wang's measure), so a positive one strengthens it and a negative one embrittles it. This is ideal brittle parting, with no plasticity, and it matters only as far as the guest gathers there. r²SCAN relaxed 4 of the potential's forms on the faces. The two materials stay joined at the cell's second interface.", "lab_check": "This sort missed its lab check, of the sign of a guest's effect on adhesion. With the guest in the lowest form that counted on either face, r²SCAN (in some cases r²SCAN+rVV10) had the right sign in 12 of 13 cases where it lowers a measured adhesion, and in 6 of 11 where it raises one (3 of 11 before we found values on oxides' faces unsound, and stopped counting them). With the guest kept on the wire's face those were 9 of 13 and 9 of 11. Most of the measurements are loose, and a bare face can be far more reactive than a real one.", "doubts": ["The bare oxygen-rich face is far more reactive than a real one, and the lowest way of pairing its oxygens wasn't searched for.", "Some of these results are doubtful; see the notes after them."], "with_the_guest_on_the_face_of_the_wire": {"form": "added, 1.6 Å beyond the outermost plane of the face of Ru", "r²SCAN": {"guest_to_neighbours_A": {"Ru": [2.25, 2.25, 2.25]}, "largest_move_of_the_host_A": 0.04, "guest_Bader_charge_e": -0.67, "change_in_work_function_eV": 0.17, "segregation_energy_eV": -5.04}, "change_in_work_of_separation_eV_per_guest": {"r²SCAN": -1.01, "PBEsol": -1.05, "RPBE": -1.17}, "at_this_coverage": {"r²SCAN": {"J_m2": -0.2, "percent_of_the_clean_work": -4.5}}, "agreement": "The methods agree on the sign. In r²SCAN, PBEsol and RPBE it lowers the work of this parting, which may not be the easiest. They span 0.16 eV, or 14% of the largest."}, "with_the_guest_on_the_face_of_the_other_material": "No value is given. That parting may be the easier one.", "notes_on_the_results": {"doubts": ["So its faces are metastable, and the value of a guest that disturbs them is unsure by up to about 3.3 eV."]}}, "structure": {"about": "The lowest form at the interface, relaxed in r²SCAN, in Å, from the guest outwards. The interface is normal to z.", "cell": [[9.465, 2.342, 0.0], [-6.761, 7.026, 0.0], [0.334, -0.033, 25.426]], "atoms": "F 0.00 0.00 0.00; Ru -0.17 1.60 -1.32; Ru 1.33 -0.90 -1.36; Ru -1.62 -0.86 -1.39; O -0.61 -1.10 2.05; O 0.40 2.70 0.33; O -2.68 -0.88 0.38; O 2.58 1.44 0.52; Si -1.87 -1.87 1.41; O 2.81 -1.14 0.24; O 1.90 -0.36 2.49; Si 2.90 0.08 1.33; Ru 2.57 1.47 -1.42; Si 0.53 -0.87 3.15; Ru -0.17 -0.12 -3.40; Ru -0.16 -3.29 -1.14; O -1.53 -3.17 0.44; Ru -2.98 1.48 -1.37; O -1.40 2.40 2.34; O 1.25 -3.39 0.38; Si -0.54 3.45 1.44; Ru 1.13 3.74 -1.39; Ru 3.86 -0.90 -1.47; Ru 1.16 2.23 -3.43; O 0.23 0.28 4.25; Ru 2.53 -0.10 -3.45; Ru 2.47 -3.22 -1.43; Ru -1.53 2.23 -3.40; Ru 1.16 -2.45 -3.43; Ru -1.56 3.87 -1.38; Ru -1.51 -2.44 -3.41; O -2.70 -2.32 2.71; Ru -2.87 -0.10 -3.44; Ru -4.17 -0.89 -1.41; O 0.76 -2.29 3.87; O -4.42 1.28 0.33; O 4.35 0.30 1.98; O 1.89 2.35 3.78; O 0.51 4.16 2.45; Si -2.73 2.40 3.25; O -3.06 0.89 3.70; Si 1.19 1.41 4.91; Si 1.91 3.86 3.18; O -3.98 2.94 2.38; Ru -0.19 1.44 -5.55; Ru 3.88 -2.46 -3.46; Ru 1.17 -0.89 -5.57; Si -5.08 2.38 1.35; Ru -1.52 -0.89 -5.56; O 5.24 -2.63 0.58; Ru -5.53 1.41 -1.45; Ru -4.23 2.24 -3.45; Si 0.02 -3.14 5.02; Si 5.26 0.03 3.26; O -2.59 3.29 4.59; Si -3.74 0.16 4.98; O -1.16 -2.29 5.70; O 0.20 2.27 5.83; Ru 2.52 1.45 -5.57; Ru 5.27 -0.11 -3.44; O -0.62 -4.49 4.41; O 2.36 0.77 5.82; O -4.42 -1.19 4.41; O 4.92 -1.40 3.87; Ru -0.19 -3.24 -5.55; Ru -2.88 1.45 -5.56; Ru -5.58 -0.12 -3.45; O -2.62 -0.15 6.08; Ru 1.18 3.79 -5.55; Ru 3.89 -0.89 -5.56; Ru 6.67 -0.90 -1.38; Ru -1.53 3.78 -5.56; O -6.32 1.72 2.14; Ru 2.51 -3.23 -5.57; Ru -4.23 -0.90 -5.57; Si -1.66 -1.22 6.79; O 3.41 -1.62 6.01; O 1.14 -3.46 6.12; Si 4.60 -2.29 5.16; O -0.44 -0.39 7.42; Si 3.06 -0.28 6.83; O -4.82 1.12 5.71; Ru -0.19 -0.13 -7.68; Si -0.07 3.45 6.88; Ru 6.58 -2.44 -3.43; Ru -5.60 1.45 -5.57; Ru -6.95 2.26 -3.39; Ru 1.16 2.21 -7.70; Ru 2.52 -0.13 -7.70; Ru -1.54 2.22 -7.70; Ru 1.16 -2.47 -7.70; Ru -2.89 -0.13 -7.70; Ru -1.54 -2.47 -7.70; O 2.06 -0.61 8.06; O -3.37 2.75 7.30; O 1.36 3.91 7.49; O -2.45 -2.00 7.95; Si -4.84 2.33 6.79; Ru 6.59 -0.90 -5.56; Si 0.58 -0.30 8.65; O 4.43 0.30 7.45; O -0.95 2.98 8.12; O 5.93 -2.39 6.10; Ru 3.87 -2.47 -7.69; Ru -4.24 2.21 -7.69; Ru 5.23 -0.13 -7.70; Si -2.45 2.68 8.63; Ru -5.59 -0.13 -7.70; O 0.54 1.09 9.46; O -2.56 1.28 9.41; O 0.24 -1.47 9.76; Ru -0.20 1.42 -9.83; Ru 1.17 -0.92 -9.82; Ru -1.55 -0.93 -9.84; O -5.63 1.98 8.14; Ru 2.51 1.41 -9.82; Si 5.55 0.31 8.63; Ru -2.90 1.42 -9.83; Ru -0.20 -3.27 -9.83; Ru 6.57 -2.47 -7.70; O -4.20 -0.75 9.56; O 2.64 2.84 9.79; Ru 3.86 -0.92 -9.83; Ru 1.15 3.76 -9.85; Ru -6.95 2.21 -7.70; O -0.91 -4.15 9.75; Ru -1.54 3.76 -9.84; Ru 2.51 -3.28 -9.83; Ru -4.24 -0.93 -9.84; O 3.97 -3.18 9.73; O 5.51 -0.99 9.63; Si -7.10 1.72 8.72; Ru -5.59 1.42 -9.84; Ru 0.18 1.33 11.39; Ru -1.15 -0.99 11.42; Ru 1.44 -1.04 11.47; Ru -2.55 1.32 11.39; Ru 0.15 -3.33 11.38; Ru 6.58 -0.93 -9.85; Ru 2.83 1.38 11.45; Ru -0.20 -0.14 -11.95; Ru -1.32 3.70 11.41; Ru 1.51 3.67 11.41; Ru -3.93 -0.95 11.46; Ru 4.24 -0.97 11.41; Ru 1.14 2.17 -11.96; Ru 2.85 -3.34 11.41; Ru 2.52 -0.17 -11.97; Ru 1.15 -2.51 -11.94; Ru -1.54 2.18 -11.99; Ru -2.89 -0.17 -11.96; Ru -1.54 -2.51 -11.99; Ru -5.32 1.32 11.44; Ru 3.84 -2.50 -11.96; Ru -4.26 2.17 -11.99; Ru 5.22 -0.17 -11.98; Ru -5.60 -0.17 -11.94; Ru 6.82 -0.98 11.32; Ru 6.56 -2.49 -12.00; Ru -6.97 2.19 -11.98"}, "notes_on_the_results": {"doubts": ["A form at the interface that relaxed about 0.8 eV lower isn't counted, since in it the materials mixed.", "A form that counts at the interface moves three or more of the host's atoms by over 0.6 Å in this narrow cell, so its energy may depend on the coverage. "]}, "run_times": ["relaxations with the learned potential PET-MAD, which propose the guest's sites, 4 runs (96 to 159 atoms): 73 to 1,346 s each on 16 vCPUs (AMD EPYC, Intel Xeon).", "r²SCAN relaxation, 6 runs (96 to 97 atoms): 98 to 581 s each on 8 vCPUs (AMD EPYC).", "r²SCAN single point, with a search for lower electronic states, in the DFT code, 3 runs (96 to 97 atoms): 32 to 35 s each on one H200.", "PBEsol stresses of the perfect crystal, for its lattice, in the DFT code (2 atoms): 13 s on 16 vCPUs (AMD EPYC).", "PBEsol single point, with a search for lower electronic states, in the DFT code, 2 runs (96 atoms): 569 to 677 s each on 8 vCPUs (AMD EPYC).", "RPBE stresses of the perfect crystal, for its lattice, in the DFT code (2 atoms): 13 s on 16 vCPUs (AMD EPYC).", "RPBE single point, with a search for lower electronic states, in the DFT code, 2 runs (96 atoms): 547 to 587 s each on 8 vCPUs (AMD EPYC).", "r²SCAN relaxation, 20 runs (159 to 160 atoms): 360 to 1,772 s each on 16 vCPUs (AMD EPYC, AMD EPYC 9755, Intel Xeon).", "r²SCAN single point, with a search for lower electronic states, in the DFT code, 9 runs (159 to 160 atoms): 1,045 to 3,385 s each on 16 vCPUs (AMD EPYC, AMD EPYC 9755, Intel Xeon).", "PBEsol single point, with a search for lower electronic states, in the DFT code, 2 runs (159 to 160 atoms): 478 to 695 s each on 16 vCPUs (AMD EPYC, Intel Xeon).", "RPBE single point, with a search for lower electronic states, in the DFT code, 2 runs (159 to 160 atoms): 520 to 832 s each on 16 vCPUs (AMD EPYC, Intel Xeon).", "r²SCAN relaxation (159 atoms): 25 s on one H100.", "r²SCAN single point, with a search for lower electronic states, in the DFT code, 2 runs (160 atoms): 100 to 106 s each on one H100.", "PBEsol single point, with a search for lower electronic states, in the DFT code, 3 runs (159 to 160 atoms): 36 to 43 s each on one H100.", "RPBE single point, with a search for lower electronic states, in the DFT code, 3 runs (159 to 160 atoms): 43 to 51 s each on one H100."]}